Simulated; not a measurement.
{"formula": "PdCrSnO6", "space_group": "P4_2nm", "property": "lattice thermal conductivity", "of": {"temperature_K": 300}, "method": {"name": "the phonons' Boltzmann equation with three-phonon, four-phonon and isotope scattering but none by spins, and wave-like tunnelling between branches, on forces from r²SCAN", "program": "The DFT code, phono3py 4.13 and FourPhonon 1.3, with our own scripts for the force constants", "known_error": "In our test of r²SCAN near 300 K on 44 crystals that are bonded in three dimensions, it lay typically 13% above single crystals' measured values and 50% above polycrystals', and one in ten was off by a factor of 2. None of those was a metal or a magnet, or held hydrogen."}, "notes": ["The conductivity is a mean over directions, for the perfect lattice as it is at 0 K, whether or not that survives to this temperature.", "The force constants were fitted to the forces in 40 randomly displaced supercells, with Born charges found by perturbation theory with PBEsol+U, on the crystal as relaxed in that, with a U of 2.8 eV on Cr.", "The forces are those of the antiferromagnetic state that was calculated, at 0 K. Heat that the spins carry is left out, and so is their scattering of phonons. That scattering would lower the lattice's part, above all where the spins are disordered. In our test at 300 K, MnF₂, MnO and MnTe, and NiO and Fe₂O₃ with a U, came out at 0.7 to 1.4 times their measured conductivities, but Cr₂O₃ at 3.4 times.", "The strongest bonds set the cubic forces' share, which says little of a loosely held atom.", "The carriers' medians are weighted by the heat that each mode carries, and that of the free path needn't be the product of the other two. These medians follow whichever modes still carry the heat, so more scattering can raise them.", "Branches are counted from the lowest at each wavevector.", "The phonons' mesh has 405 wavevectors, and a listed mode's share of the heat is that of all its equivalent wavevectors together. The modes nearest Γ also stand for the longer waves that the mesh misses, so their shares, and those of the lowest frequencies, depend on the mesh.", "Tunnelling between branches is in the conductivity, and is left out of the shares of the heat and of the medians.", "The crystal is taken as perfectly ordered, and any mixing of its elements on one kind of site, as in a solid solution, would usually lower the conductivity, and greatly if their masses differ widely.", "The heat capacity and the diffusivity too are the vibrations' alone.", "Wavevectors q are in the reciprocal axes of the conventional cell.", "The values leave out spin–orbit coupling.", "The remaining notes are on the crystal's structure and ground state.", "r²SCAN can choose the wrong magnetic order, or give one to a crystal that really has none."], "caution": "The crystal's structure or ground state is in some doubt; see the notes after the results.", "structure": {"cell": {"a": 4.562, "c": 9.26}, "sites": [["Pd", "2a", 0, 0, 0], ["Cr", "2a", 0, 0, 0.3348], ["Sn", "2a", 0, 0, 0.6662], ["O", "4c", 0.185, 0.185, 0.1728], ["O", "4c", 0.1931, 0.1931, 0.4927], ["O", "4c", 0.2049, 0.2049, 0.8359]], "relaxed_in": "r²SCAN", "starting_structure": "a calculated one from the Alexandria database"}, "values": {"conductivity_W_per_m_K": 17, "conductivity_by_axis_W_per_m_K": {"a": 16, "b": 16, "c": 18}, "isotopically_pure_conductivity_W_per_m_K": 17, "conductivity_in_100_nm_grains_W_per_m_K": 10, "conductivity_by_axis_within_one_100_nm_grain_W_per_m_K": {"a": 10, "b": 10, "c": 9.0}, "frequency_below_which_heat_is_carried_in_100_nm_grains_cm-1": {"50%": 114, "90%": 238}, "percent_of_heat_by_the_lowest_three_branches_in_100_nm_grains": 57, "lattice_thermal_diffusivity_mm2_per_s": 6.0, "isochoric_heat_capacity_MJ_per_m3_K": 2.82, "heat_carriers": {"median_free_path_nm": 59, "median_speed_km_per_s": 3.7, "median_lifetime_ps": 14, "percent_of_heat_capacity_that_carries_half_the_heat": 1.1}, "frequency_below_which_heat_is_carried_cm-1": {"50%": 90, "90%": 193}, "percent_of_heat_by_frequency_cm-1": {"0 to 50": 15, "50 to 100": 42, "100 to 150": 26, "150 to 200": 7, "200 to 250": 4, "250 to 300": 3, "over 300": 3}, "percent_of_heat_by_branch": {"1": 28, "2": 19, "3": 22, "4": 6, "5": 9, "6": 2, "7 to 54": 14}, "modes_that_carry_the_most_heat": [{"branch": 3, "at": "q = (0, 0, 1/5)", "equivalent_wavevectors": 2, "frequency_cm-1": 61, "speed_km_per_s": 8.3, "lifetime_ps": 86, "percent_of_heat": 6.3}, {"branch": 3, "at": "q = (1/9, 0, 1/5)", "equivalent_wavevectors": 8, "frequency_cm-1": 79, "speed_km_per_s": 7.0, "lifetime_ps": 20, "percent_of_heat": 4.1}, {"branch": 3, "at": "q = (1/9, 0, 0)", "equivalent_wavevectors": 4, "frequency_cm-1": 52, "speed_km_per_s": 6.3, "lifetime_ps": 34, "percent_of_heat": 3.4}, {"branch": 1, "at": "q = (1/9, 0, 1/5)", "equivalent_wavevectors": 8, "frequency_cm-1": 40, "speed_km_per_s": 3.7, "lifetime_ps": 60, "percent_of_heat": 3.3}, {"branch": 1, "at": "q = (1/9, 0, 0)", "equivalent_wavevectors": 4, "frequency_cm-1": 31, "speed_km_per_s": 3.8, "lifetime_ps": 79, "percent_of_heat": 2.9}, {"branch": 1, "at": "q = (2/9, 1/9, 1/5)", "equivalent_wavevectors": 16, "frequency_cm-1": 62, "speed_km_per_s": 4.3, "lifetime_ps": 20, "percent_of_heat": 2.3}, {"branch": 1, "at": "q = (2/9, 1/9, 0)", "equivalent_wavevectors": 8, "frequency_cm-1": 61, "speed_km_per_s": 6.1, "lifetime_ps": 18, "percent_of_heat": 2.1}, {"branch": 2, "at": "q = (1/9, 1/9, 1/5)", "equivalent_wavevectors": 8, "frequency_cm-1": 61, "speed_km_per_s": 4.5, "lifetime_ps": 29, "percent_of_heat": 2.1}], "heat_capacity_weighted_anharmonic_linewidth_percent_of_frequency": 1.0, "cubic_forces_at_classical_thermal_displacements_percent_of_harmonic": 14, "four_phonon_percent_of_heat_carrying_phonons_scattering": 3, "tunnelling_percent_of_conductivity": 2}, "ground_state": {"method": "r²SCAN", "program": "dft", "energy_above_hull_meV_per_atom": 69, "magnetic_order": "antiferromagnetic"}, "notes_on_the_results": {"notes": ["The conductivity would be 3% higher without four-phonon scattering, and unchanged in the relaxation-time approximation.", "Our own correction for the longest sound waves, which phono3py's mesh samples poorly, gives 13% of the conductivity.", "The grains' walls are taken to scatter every phonon. The conductivity in grains includes 0.43 W/(m K) of tunnelling, which was calculated again with the walls' scattering added to the modes' widths. The values by axis within one grain include tunnelling.", "By the fitted force constants, the lowest optical mode at Γ is 108 cm⁻¹, moving the atoms mostly perpendicular to c, with 75% of its kinetic energy on Sn; and the lowest mode of the waves that double the cell, at Z, is 58 cm⁻¹, moving the atoms mostly perpendicular to c, with 43% of its kinetic energy on Sn, 23% on Pd, 20% on O and 14% on Cr. A mode can be low because its atoms are heavy, so these shares needn't show which atom is held most loosely.", "A separate calculation of its harmonic spectrum, by frozen waves, found no imaginary mode at its own wavevectors.", "The remaining notes are on the crystal's structure and ground state.", "Without a U, the gap in r²SCAN of a compound with moments on an open d shell can be several times too narrow."]}, "run_times": {"this_property": ["Drawing of randomly displaced supercells: 4 s on 4 vCPUs (AMD EPYC).", "r²SCAN single point, 44 runs (spin-polarised): from 55 s (108 atoms, 6 k-points) to 5.8 min (180 atoms, 12 k-points) on 16 vCPUs (AMD EPYC), summing to 82 min.", "PBEsol+U single point, 5 runs (36 atoms, 32 k-points, spin-polarised): 24 to 46 s each on 4 vCPUs (AMD EPYC), summing to 3.0 min.", "PBEsol+U single point, 2 runs (36 atoms, spin-polarised): 20 s (128 k-points) and 22 s (100 k-points) on 16 vCPUs (AMD EPYC).", "PBEsol+U search for the lowest filling of the orbitals (36 atoms, 9 k-points, spin-polarised, light settings): 97 s on 4 vCPUs (AMD EPYC).", "PBEsol+U relaxation (36 atoms, 75 k-points, spin-polarised, 6 steps): 31 s on 16 vCPUs (AMD EPYC).", "PBEsol+U single point with band energies, 2 runs (36 atoms, 100 k-points, spin-polarised): 36 s (bands at 20 k-points) and 49 s (bands at 39 k-points) on 16 vCPUs (AMD EPYC).", "PBEsol+U DFPT permittivity and Born charges with their ground state (36 atoms, 100 k-points, further k-points of its own for the field's response, spin-polarised): 2.3 min on 16 vCPUs (AMD EPYC).", "phono3py and FourPhonon, phonon Boltzmann transport with three-phonon scattering and randomly sampled four-phonon processes, after a fit of force constants to given forces (18 atoms, 405 three-phonon q-points): 2.6 min on 16 vCPUs (AMD EPYC).", "Together these used 24 vCPU-hours."]}}